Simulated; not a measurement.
{"material": "amorphous Nd₁O₁.₀₉N₀.₂₇ on GaN", "family": "amorphous insulators on GaN and silicon carbide", "design": {"channel": "GaN", "host": "Nd", "guest": null, "share": 0.4, "nitrogen": 0.2}, "what": "one periodic stack of partly crystallised Nd₁O₁.₀₉N₀.₂₇ and GaN(0001), with two interfaces", "formula": "Ga120Nd41H18N133O51", "method": "Quenched from the melt with the learned potential PET-MAD, and partly relaxed in r²SCAN (our DFT code) with the channel's inner planes held. The barriers use this stack's line-up, HSE06 edges for the channel, and dielectric-dependent PBE0 edges for the vibrating glass. The channel is two mirrored halves, whose backs are capped with hydrogen and face each other across a gap.", "check_against_measurements": {"summary": "Barriers for holes were compared with 18 photoemission values from three groups, mostly of simple oxides on GaN. A change of insulator within one group's values was 0.63 eV off, against 1.03 eV for predicting no change, but among the metal oxides alone it was hardly better than predicting no change. Barriers for electrons failed the same check (1.6 eV off, no better than no change), and oxynitrides, the interface's own dipole and the other properties are unchecked.", "properties": {"barrier for holes": {"bar": "missed, with an error in a change of 0.63 eV, where 0.5 was allowed and predicting no change gives 1.03", "least_change_taken_as_resolved": "0.65 eV"}}, "failed": {"barrier for electrons": "an error in a change of 1.63 eV, against a bar of 0.50 and 1.60 for predicting no change"}}, "known_limit": "Against 12 measured cases on GaN and SiC, ten of this method's conduction edges were within about 0.8 eV, as often high as low. MgO's was about 3 eV too low, and that of an oxide of Al and Ti 1.5 eV too high. So a change in the barrier for electrons between insulators was no better than predicting none. Where our DFT code holds a lanthanide's 4f shell in the core, it uses pslibrary's PAW files with an added f projector. That projector was set by agreement with VASP, so a repeat in VASP isn't wholly independent.", "caveats": ["The learned potential treated Nd as La. DFT has Nd with its 4f shell in the core, so the edges leave out any 4f levels.", "By our own rule, a cell is partly crystallised if its cations' strongest Bragg peak is over half a perfect crystal's. Glassy ones have 0.15 to 0.4 of it, and some lie between.", "The hybrid's gaps of these glasses can miss those of real films by about 2 eV either way. Silica's is 9.9 eV against a measured 8.9 (Afanas'ev and Stesmans, 2000), and MgO's barriers on GaN are 2.3 eV for holes and 0.1 for electrons, against a measured 1.2 and 2.8 (Supardan and colleagues, 2019)."], "caution": "Some of these results are doubtful; see the notes after them.", "quench_ps": 13.8, "partly_crystallised": true, "strongest_bragg_peak_of_the_cations": 0.611, "barriers_ev": {"electrons": 0.891, "holes": -0.683}, "r2scan_gap_at_one_k_point_ev": 1.486, "largest_force_left_ev_angstrom": 0.102, "structure_from_learned_potential": {"lattice_angstrom": [[9.567, 5.524, 0.0], [-9.567, 5.524, 0.0], [0.0, 0.0, 49.51]], "sites_fractional": [["Ga", 0.0158, 0.5018, 0.5674], ["Ga", 0.1724, 0.8323, 0.5668], ["Ga", 0.9887, 0.9842, 0.5689], ["Ga", 0.1665, 0.3316, 0.5573], ["Ga", 0.3528, 0.6752, 0.5653], ["Ga", 0.3352, 0.1819, 0.5686], ["Ga", 0.5047, 0.527, 0.567], ["Ga", 0.6473, 0.821, 0.5655], ["Ga", 0.5123, 0.0327, 0.568], ["Ga", 0.6652, 0.3195, 0.5677], ["Ga", 0.8213, 0.6535, 0.5683], ["Ga", 0.838, 0.1633, 0.5675], ["N", 0.1788, 0.6693, 0.5535], ["N", 0.3344, 0.0119, 0.5556], ["N", 0.1583, 0.1586, 0.5546], ["N", 0.3313, 0.499, 0.5515], ["N", 0.5011, 0.8548, 0.5533], ["N", 0.5047, 0.3487, 0.5562], ["N", 0.6722, 0.6717, 0.5512], ["N", 0.8264, 0.99, 0.5552], ["N", 0.6812, 0.1709, 0.5513], ["N", 0.8383, 0.4931, 0.556], ["N", 0.9979, 0.8236, 0.5554], ["N", 0.9999, 0.3316, 0.5529], ["Ga", 0.168, 0.667, 0.5142], ["Ga", 0.3339, 0.0011, 0.515], ["Ga", 0.1656, 0.1623, 0.5137], ["Ga", 0.3353, 0.5018, 0.5122], ["Ga", 0.5009, 0.8375, 0.5139], ["Ga", 0.5014, 0.3361, 0.5153], ["Ga", 0.6683, 0.6674, 0.513], ["Ga", 0.8323, 0.9985, 0.515], ["Ga", 0.6681, 0.1667, 0.5132], ["Ga", 0.8337, 0.4989, 0.5154], ["Ga", 0.999, 0.8313, 0.5152], ["Ga", 0.9968, 0.3331, 0.5131], ["N", 0.0, 0.5, 0.5013], ["N", 0.1667, 0.8333, 0.5013], ["N", 0.0, 0.0, 0.5013], ["N", 0.1667, 0.3333, 0.5013], ["N", 0.3333, 0.6667, 0.5013], ["N", 0.3333, 0.1667, 0.5013], ["N", 0.5, 0.5, 0.5013], ["N", 0.6667, 0.8333, 0.5013], ["N", 0.5, 0.0, 0.5013], ["N", 0.6667, 0.3333, 0.5013], ["N", 0.8333, 0.6667, 0.5013], ["N", 0.8333, 0.1667, 0.5013], ["Ga", 0.0, 0.5, 0.4618], ["Ga", 0.1667, 0.8333, 0.4618], ["Ga", 0.0, 0.0, 0.4618], ["Ga", 0.1667, 0.3333, 0.4618], ["Ga", 0.3333, 0.6667, 0.4618], ["Ga", 0.3333, 0.1667, 0.4618], ["Ga", 0.5, 0.5, 0.4618], ["Ga", 0.6667, 0.8333, 0.4618], ["Ga", 0.5, 0.0, 0.4618], ["Ga", 0.6667, 0.3333, 0.4618], ["Ga", 0.8333, 0.6667, 0.4618], ["Ga", 0.8333, 0.1667, 0.4618], ["N", 0.1667, 0.6667, 0.4489], ["N", 0.3333, 1.0, 0.4489], ["N", 0.1667, 0.1667, 0.4489], ["N", 0.3333, 0.5, 0.4489], ["N", 0.5, 0.8333, 0.4489], ["N", 0.5, 0.3333, 0.4489], ["N", 0.6667, 0.6667, 0.4489], ["N", 0.8333, 1.0, 0.4489], ["N", 0.6667, 0.1667, 0.4489], ["N", 0.8333, 0.5, 0.4489], ["N", 0.0, 0.8333, 0.4489], ["N", 1.0, 0.3333, 0.4489], ["Ga", 0.1667, 0.6667, 0.4093], ["Ga", 0.3333, 1.0, 0.4093], ["Ga", 0.1667, 0.1667, 0.4093], ["Ga", 0.3333, 0.5, 0.4093], ["Ga", 0.5, 0.8333, 0.4093], ["Ga", 0.5, 0.3333, 0.4093], ["Ga", 0.6667, 0.6667, 0.4093], ["Ga", 0.8333, 1.0, 0.4093], ["Ga", 0.6667, 0.1667, 0.4093], ["Ga", 0.8333, 0.5, 0.4093], ["Ga", 0.0, 0.8333, 0.4093], ["Ga", 1.0, 0.3333, 0.4093], ["N", 0.0, 0.5, 0.3964], ["N", 0.1667, 0.8333, 0.3964], ["N", 0.0, 0.0, 0.3964], ["N", 0.1667, 0.3333, 0.3964], ["N", 0.3333, 0.6667, 0.3964], ["N", 0.3333, 0.1667, 0.3964], ["N", 0.5, 0.5, 0.3964], ["N", 0.6667, 0.8333, 0.3964], ["N", 0.5, 0.0, 0.3964], ["N", 0.6667, 0.3333, 0.3964], ["N", 0.8333, 0.6667, 0.3964], ["N", 0.8333, 0.1667, 0.3964], ["Ga", 0.0, 0.5, 0.3569], ["Ga", 0.1667, 0.8333, 0.3569], ["Ga", 0.0, 0.0, 0.3569], ["Ga", 0.1667, 0.3333, 0.3569], ["Ga", 0.3333, 0.6667, 0.3569], ["Ga", 0.3333, 0.1667, 0.3569], ["Ga", 0.5, 0.5, 0.3569], ["Ga", 0.6667, 0.8333, 0.3569], ["Ga", 0.5, 0.0, 0.3569], ["Ga", 0.6667, 0.3333, 0.3569], ["Ga", 0.8333, 0.6667, 0.3569], ["Ga", 0.8333, 0.1667, 0.3569], ["N", 0.1667, 0.6667, 0.3439], ["N", 0.3333, 1.0, 0.3439], ["N", 0.1667, 0.1667, 0.3439], ["N", 0.3333, 0.5, 0.3439], ["N", 0.5, 0.8333, 0.3439], ["N", 0.5, 0.3333, 0.3439], ["N", 0.6667, 0.6667, 0.3439], ["N", 0.8333, 1.0, 0.3439], ["N", 0.6667, 0.1667, 0.3439], ["N", 0.8333, 0.5, 0.3439], ["N", 0.0, 0.8333, 0.3439], ["N", 1.0, 0.3333, 0.3439], ["H", 0.3333, 1.0, 0.3233], ["H", 0.1667, 0.1667, 0.3233], ["H", 0.3333, 0.5, 0.3233], ["H", 0.5, 0.8333, 0.3233], ["H", 0.6667, 0.6667, 0.3233], ["H", 0.6667, 0.1667, 0.3233], ["H", 0.8333, 0.5, 0.3233], ["H", 0.0, 0.8333, 0.3233], ["H", 1.0, 0.3333, 0.3233], ["Ga", 0.9999, 0.5119, 0.9972], ["Ga", 0.1649, 0.8529, 0.0025], ["Ga", 0.0208, 0.9999, 0.0006], ["Ga", 0.1694, 0.3315, 0.0013], ["Ga", 0.3292, 0.6641, 0.9988], ["Ga", 0.3122, 0.1438, 0.001], ["Ga", 0.4954, 0.4936, 0.0015], ["Ga", 0.6694, 0.8348, 0.0076], ["Ga", 0.4958, 0.9952, 0.9962], ["Ga", 0.6561, 0.3242, 0.9982], ["Ga", 0.8293, 0.6768, 0.0008], ["Ga", 0.842, 0.1708, 0.9975], ["N", 0.1668, 0.6769, 0.0113], ["N", 0.3421, 0.9994, 0.0153], ["N", 0.165, 0.1694, 0.0162], ["N", 0.3324, 0.5018, 0.0133], ["N", 0.4993, 0.8317, 0.0121], ["N", 0.4883, 0.3206, 0.0119], ["N", 0.6597, 0.6631, 0.0146], ["N", 0.8432, 0.0016, 0.0107], ["N", 0.6688, 0.1624, 0.0106], ["N", 0.8253, 0.5004, 0.0102], ["N", 0.993, 0.8284, 0.0162], ["N", 0.0027, 0.3424, 0.011], ["Ga", 0.1664, 0.6679, 0.0517], ["Ga", 0.3352, 0.0004, 0.0536], ["Ga", 0.1672, 0.1674, 0.0542], ["Ga", 0.3331, 0.5004, 0.0526], ["Ga", 0.4973, 0.8335, 0.0526], ["Ga", 0.4983, 0.3305, 0.0521], ["Ga", 0.6661, 0.6646, 0.054], ["Ga", 0.8375, 0.0031, 0.0526], ["Ga", 0.6664, 0.1655, 0.051], ["Ga", 0.8325, 0.4997, 0.0513], ["Ga", 0.9992, 0.8326, 0.0543], ["Ga", 0.0005, 0.3351, 0.0515], ["N", 0.0, 0.5, 0.0654], ["N", 0.1667, 0.8333, 0.0654], ["N", 0.0, 0.0, 0.0654], ["N", 0.1667, 0.3333, 0.0654], ["N", 0.3333, 0.6667, 0.0654], ["N", 0.3333, 0.1667, 0.0654], ["N", 0.5, 0.5, 0.0654], ["N", 0.6667, 0.8333, 0.0654], ["N", 0.5, 0.0, 0.0654], ["N", 0.6667, 0.3333, 0.0654], ["N", 0.8333, 0.6667, 0.0654], ["N", 0.8333, 0.1667, 0.0654], ["Ga", 0.0, 0.5, 0.1049], ["Ga", 0.1667, 0.8333, 0.1049], ["Ga", 0.0, 0.0, 0.1049], ["Ga", 0.1667, 0.3333, 0.1049], ["Ga", 0.3333, 0.6667, 0.1049], ["Ga", 0.3333, 0.1667, 0.1049], ["Ga", 0.5, 0.5, 0.1049], ["Ga", 0.6667, 0.8333, 0.1049], ["Ga", 0.5, 0.0, 0.1049], ["Ga", 0.6667, 0.3333, 0.1049], ["Ga", 0.8333, 0.6667, 0.1049], ["Ga", 0.8333, 0.1667, 0.1049], ["N", 0.1667, 0.6667, 0.1178], ["N", 0.3333, 1.0, 0.1178], ["N", 0.1667, 0.1667, 0.1178], ["N", 0.3333, 0.5, 0.1178], ["N", 0.5, 0.8333, 0.1178], ["N", 0.5, 0.3333, 0.1178], ["N", 0.6667, 0.6667, 0.1178], ["N", 0.8333, 1.0, 0.1178], ["N", 0.6667, 0.1667, 0.1178], ["N", 0.8333, 0.5, 0.1178], ["N", 0.0, 0.8333, 0.1178], ["N", 1.0, 0.3333, 0.1178], ["Ga", 0.1667, 0.6667, 0.1574], ["Ga", 0.3333, 1.0, 0.1574], ["Ga", 0.1667, 0.1667, 0.1574], ["Ga", 0.3333, 0.5, 0.1574], ["Ga", 0.5, 0.8333, 0.1574], ["Ga", 0.5, 0.3333, 0.1574], ["Ga", 0.6667, 0.6667, 0.1574], ["Ga", 0.8333, 1.0, 0.1574], ["Ga", 0.6667, 0.1667, 0.1574], ["Ga", 0.8333, 0.5, 0.1574], ["Ga", 0.0, 0.8333, 0.1574], ["Ga", 1.0, 0.3333, 0.1574], ["N", 0.0, 0.5, 0.1703], ["N", 0.1667, 0.8333, 0.1703], ["N", 0.0, 0.0, 0.1703], ["N", 0.1667, 0.3333, 0.1703], ["N", 0.3333, 0.6667, 0.1703], ["N", 0.3333, 0.1667, 0.1703], ["N", 0.5, 0.5, 0.1703], ["N", 0.6667, 0.8333, 0.1703], ["N", 0.5, 0.0, 0.1703], ["N", 0.6667, 0.3333, 0.1703], ["N", 0.8333, 0.6667, 0.1703], ["N", 0.8333, 0.1667, 0.1703], ["Ga", 0.0, 0.5, 0.2098], ["Ga", 0.1667, 0.8333, 0.2098], ["Ga", 0.0, 0.0, 0.2098], ["Ga", 0.1667, 0.3333, 0.2098], ["Ga", 0.3333, 0.6667, 0.2098], ["Ga", 0.3333, 0.1667, 0.2098], ["Ga", 0.5, 0.5, 0.2098], ["Ga", 0.6667, 0.8333, 0.2098], ["Ga", 0.5, 0.0, 0.2098], ["Ga", 0.6667, 0.3333, 0.2098], ["Ga", 0.8333, 0.6667, 0.2098], ["Ga", 0.8333, 0.1667, 0.2098], ["N", 0.1667, 0.6667, 0.2228], ["N", 0.3333, 1.0, 0.2228], ["N", 0.1667, 0.1667, 0.2228], ["N", 0.3333, 0.5, 0.2228], ["N", 0.5, 0.8333, 0.2228], ["N", 0.5, 0.3333, 0.2228], ["N", 0.6667, 0.6667, 0.2228], ["N", 0.8333, 1.0, 0.2228], ["N", 0.6667, 0.1667, 0.2228], ["N", 0.8333, 0.5, 0.2228], ["N", 0.0, 0.8333, 0.2228], ["N", 1.0, 0.3333, 0.2228], ["H", 0.3333, 1.0, 0.2434], ["H", 0.1667, 0.1667, 0.2434], ["H", 0.3333, 0.5, 0.2434], ["H", 0.5, 0.8333, 0.2434], ["H", 0.6667, 0.6667, 0.2434], ["H", 0.6667, 0.1667, 0.2434], ["H", 0.8333, 0.5, 0.2434], ["H", 0.0, 0.8333, 0.2434], ["H", 1.0, 0.3333, 0.2434], ["O", 0.209, 0.4345, 0.6487], ["Nd", 0.3547, 0.023, 0.7552], ["Nd", 0.4808, 0.8655, 0.8786], ["O", 0.8223, 0.3879, 0.9094], ["Nd", 0.0371, 0.4039, 0.6821], ["Nd", 0.3074, 0.4399, 0.8754], ["N", 0.4651, 0.9718, 0.9585], ["Nd", 0.8476, 0.0235, 0.696], ["O", 0.1873, 0.3009, 0.9653], ["O", 0.619, 0.6905, 0.7609], ["O", 0.283, 0.6473, 0.7956], ["Nd", 0.5594, 0.3905, 0.6209], ["O", 0.6679, 0.9284, 0.8052], ["O", 0.8658, 0.2116, 0.831], ["O", 0.0451, 0.157, 0.9097], ["O", 0.896, 0.7522, 0.6563], ["O", 0.8642, 0.172, 0.9601], ["O", 0.3317, 0.3569, 0.7247], ["O", 0.1893, 0.8168, 0.6037], ["N", 0.7576, 0.6045, 0.6051], ["Nd", 0.2003, 0.6344, 0.7539], ["O", 0.8251, 0.7374, 0.9655], ["O", 0.7827, 0.5429, 0.8657], ["Nd", 0.6235, 0.1083, 0.8192], ["O", 0.0164, 0.238, 0.7119], ["N", 0.4964, 0.6729, 0.5935], ["O", 0.9707, 0.9678, 0.6066], ["Nd", 0.7856, 0.5352, 0.9411], ["O", 0.6423, 0.1066, 0.8878], ["Nd", 0.2431, 0.8074, 0.9443], ["O", 0.5643, 0.4466, 0.6637], ["O", 0.8986, 0.9912, 0.8624], ["Nd", 0.3447, 0.2338, 0.8192], ["N", 0.1872, 0.2949, 0.8386], ["O", 0.1623, 0.9926, 0.8325], ["O", 0.5129, 0.4644, 0.8044], ["O", 0.8702, 0.1703, 0.604], ["N", 0.5695, 0.1844, 0.5996], ["Nd", 0.0117, 0.597, 0.881], ["Nd", 0.7633, 0.5225, 0.8182], ["Nd", 0.3196, 0.0232, 0.6279], ["O", 0.2707, 0.7631, 0.9012], ["N", 0.6885, 0.0638, 0.7154], ["Nd", 0.0868, 0.3922, 0.9374], ["O", 0.0745, 0.5159, 0.6034], ["O", 0.419, 0.9166, 0.8393], ["O", 0.6401, 0.3131, 0.9604], ["O", 0.1465, 0.801, 0.7696], ["O", 0.3177, 0.6515, 0.9614], ["O", 0.6069, 0.3534, 0.7193], ["Nd", 0.3939, 0.2603, 0.691], ["O", 0.5776, 0.2854, 0.8375], ["O", 0.1896, 0.0855, 0.6593], ["Nd", 0.361, 0.2936, 0.9395], ["O", 0.8511, 0.4268, 0.6547], ["Nd", 0.767, 0.3034, 0.7437], ["Nd", 0.1258, 0.0396, 0.8769], ["N", 0.5849, 0.117, 0.7727], ["Nd", 0.7581, 0.7407, 0.8758], ["Nd", 0.7767, 0.5341, 0.6902], ["O", 0.9006, 0.762, 0.7134], ["Nd", 0.9255, 0.9461, 0.9365], ["Nd", 0.7622, 0.8077, 0.6289], ["Nd", 0.6681, 0.1373, 0.937], ["Nd", 0.199, 0.8048, 0.8177], ["O", 0.3146, 0.2197, 0.6055], ["O", 0.4988, 0.672, 0.862], ["Nd", 0.1045, 0.8736, 0.6855], ["O", 0.0109, 0.5455, 0.9597], ["N", 0.0327, 0.592, 0.835], ["Nd", 0.4719, 0.938, 0.6902], ["O", 0.5171, 0.4958, 0.9647], ["O", 0.6655, 0.9237, 0.6582], ["Nd", 0.1131, 0.2236, 0.7513], ["O", 0.5013, 0.1162, 0.6592], ["O", 0.3603, 0.2472, 0.8919], ["N", 0.164, 0.9963, 0.9738], ["O", 0.3168, 0.0301, 0.7096], ["Nd", 0.8979, 0.1927, 0.8771], ["O", 0.0893, 0.4279, 0.8868], ["Nd", 0.8741, 0.7645, 0.7587], ["Nd", 0.0907, 0.2002, 0.6277], ["Nd", 0.9023, 0.9898, 0.8147], ["Nd", 0.0822, 0.4169, 0.8163], ["Nd", 0.6372, 0.925, 0.7567], ["O", 0.6172, 0.5302, 0.9115], ["Nd", 0.5191, 0.6639, 0.938], ["O", 0.0589, 0.3904, 0.7689], ["O", 0.9359, 0.4842, 0.7138], ["O", 0.3124, 0.2005, 0.773], ["Nd", 0.9693, 0.6328, 0.6257], ["Nd", 0.6121, 0.3307, 0.8827], ["O", 0.9313, 0.1865, 0.6596], ["Nd", 0.5387, 0.6847, 0.8119], ["O", 0.3967, 0.8311, 0.7362], ["O", 0.6968, 0.8594, 0.9153], ["N", 0.9089, 0.9934, 0.7618], ["N", 0.7773, 0.7415, 0.8219], ["Nd", 0.5208, 0.4436, 0.7567], ["N", 0.2286, 0.7757, 0.6612], ["O", 0.762, 0.5, 0.7691], ["Nd", 0.7279, 0.1698, 0.6383], ["N", 0.978, 0.8251, 0.9032], ["O", 0.3217, 0.4633, 0.9217], ["Nd", 0.2859, 0.6407, 0.6289]]}, "structure_after_r2scan": {"lattice_angstrom": [[9.567, 5.524, 0.0], [-9.567, 5.524, 0.0], [0.0, 0.0, 49.51]], "sites_fractional": [["Ga", 0.0131, 0.5023, 0.5679], ["Ga", 0.1714, 0.8341, 0.5675], ["Ga", 0.9864, 0.9844, 0.5693], ["Ga", 0.1654, 0.3321, 0.5586], ["Ga", 0.3519, 0.6759, 0.5662], ["Ga", 0.3338, 0.1818, 0.5693], ["Ga", 0.5055, 0.5277, 0.5689], ["Ga", 0.6458, 0.8217, 0.5662], ["Ga", 0.5109, 0.0318, 0.5684], ["Ga", 0.6609, 0.3171, 0.568], ["Ga", 0.8191, 0.6538, 0.5688], ["Ga", 0.8365, 0.163, 0.5681], ["N", 0.1774, 0.6703, 0.554], ["N", 0.3335, 0.0123, 0.5554], ["N", 0.1571, 0.159, 0.5548], ["N", 0.3313, 0.4991, 0.5524], ["N", 0.4996, 0.8544, 0.5533], ["N", 0.5031, 0.3476, 0.5564], ["N", 0.6698, 0.6719, 0.5515], ["N", 0.8253, 0.9906, 0.5551], ["N", 0.6799, 0.1702, 0.5514], ["N", 0.8358, 0.4927, 0.5562], ["N", 0.9965, 0.8241, 0.5555], ["N", 0.9992, 0.3323, 0.5533], ["Ga", 0.1683, 0.6675, 0.5147], ["Ga", 0.3338, 0.0013, 0.5154], ["Ga", 0.1653, 0.1626, 0.5142], ["Ga", 0.3353, 0.5016, 0.513], ["Ga", 0.5007, 0.8376, 0.5142], ["Ga", 0.501, 0.3363, 0.5158], ["Ga", 0.6678, 0.6673, 0.5135], ["Ga", 0.8317, 0.9983, 0.5153], ["Ga", 0.668, 0.1665, 0.5135], ["Ga", 0.8334, 0.4987, 0.5158], ["Ga", 0.9989, 0.8312, 0.5156], ["Ga", 0.9969, 0.3331, 0.5137], ["N", 0.0, 0.5, 0.5013], ["N", 0.1667, 0.8333, 0.5013], ["N", 0.0, 0.0, 0.5013], ["N", 0.1667, 0.3333, 0.5013], ["N", 0.3333, 0.6667, 0.5013], ["N", 0.3333, 0.1667, 0.5013], ["N", 0.5, 0.5, 0.5013], ["N", 0.6667, 0.8333, 0.5013], ["N", 0.5, 0.0, 0.5013], ["N", 0.6667, 0.3333, 0.5013], ["N", 0.8333, 0.6667, 0.5013], ["N", 0.8333, 0.1667, 0.5013], ["Ga", 0.0, 0.5, 0.4618], ["Ga", 0.1667, 0.8333, 0.4618], ["Ga", 0.0, 0.0, 0.4618], ["Ga", 0.1667, 0.3333, 0.4618], ["Ga", 0.3333, 0.6667, 0.4618], ["Ga", 0.3333, 0.1667, 0.4618], ["Ga", 0.5, 0.5, 0.4618], ["Ga", 0.6667, 0.8333, 0.4618], ["Ga", 0.5, 0.0, 0.4618], ["Ga", 0.6667, 0.3333, 0.4618], ["Ga", 0.8333, 0.6667, 0.4618], ["Ga", 0.8333, 0.1667, 0.4618], ["N", 0.1667, 0.6667, 0.4489], ["N", 0.3333, 1.0, 0.4489], ["N", 0.1667, 0.1667, 0.4489], ["N", 0.3333, 0.5, 0.4489], ["N", 0.5, 0.8333, 0.4489], ["N", 0.5, 0.3333, 0.4489], ["N", 0.6667, 0.6667, 0.4489], ["N", 0.8333, 1.0, 0.4489], ["N", 0.6667, 0.1667, 0.4489], ["N", 0.8333, 0.5, 0.4489], ["N", 0.0, 0.8333, 0.4489], ["N", 1.0, 0.3333, 0.4489], ["Ga", 0.1667, 0.6667, 0.4093], ["Ga", 0.3333, 1.0, 0.4093], ["Ga", 0.1667, 0.1667, 0.4093], ["Ga", 0.3333, 0.5, 0.4093], ["Ga", 0.5, 0.8333, 0.4093], ["Ga", 0.5, 0.3333, 0.4093], ["Ga", 0.6667, 0.6667, 0.4093], ["Ga", 0.8333, 1.0, 0.4093], ["Ga", 0.6667, 0.1667, 0.4093], ["Ga", 0.8333, 0.5, 0.4093], ["Ga", 0.0, 0.8333, 0.4093], ["Ga", 1.0, 0.3333, 0.4093], ["N", 0.0, 0.5, 0.3964], ["N", 0.1667, 0.8333, 0.3964], ["N", 0.0, 0.0, 0.3964], ["N", 0.1667, 0.3333, 0.3964], ["N", 0.3333, 0.6667, 0.3964], ["N", 0.3333, 0.1667, 0.3964], ["N", 0.5, 0.5, 0.3964], ["N", 0.6667, 0.8333, 0.3964], ["N", 0.5, 0.0, 0.3964], ["N", 0.6667, 0.3333, 0.3964], ["N", 0.8333, 0.6667, 0.3964], ["N", 0.8333, 0.1667, 0.3964], ["Ga", 0.0, 0.5, 0.3569], ["Ga", 0.1667, 0.8333, 0.3569], ["Ga", 0.0, 0.0, 0.3569], ["Ga", 0.1667, 0.3333, 0.3569], ["Ga", 0.3333, 0.6667, 0.3569], ["Ga", 0.3333, 0.1667, 0.3569], ["Ga", 0.5, 0.5, 0.3569], ["Ga", 0.6667, 0.8333, 0.3569], ["Ga", 0.5, 0.0, 0.3569], ["Ga", 0.6667, 0.3333, 0.3569], ["Ga", 0.8333, 0.6667, 0.3569], ["Ga", 0.8333, 0.1667, 0.3569], ["N", 0.1667, 0.6667, 0.3439], ["N", 0.3333, 1.0, 0.3439], ["N", 0.1667, 0.1667, 0.3439], ["N", 0.3333, 0.5, 0.3439], ["N", 0.5, 0.8333, 0.3439], ["N", 0.5, 0.3333, 0.3439], ["N", 0.6667, 0.6667, 0.3439], ["N", 0.8333, 1.0, 0.3439], ["N", 0.6667, 0.1667, 0.3439], ["N", 0.8333, 0.5, 0.3439], ["N", 0.0, 0.8333, 0.3439], ["N", 1.0, 0.3333, 0.3439], ["H", 0.3333, 1.0, 0.3233], ["H", 0.1667, 0.1667, 0.3233], ["H", 0.3333, 0.5, 0.3233], ["H", 0.5, 0.8333, 0.3233], ["H", 0.6667, 0.6667, 0.3233], ["H", 0.6667, 0.1667, 0.3233], ["H", 0.8333, 0.5, 0.3233], ["H", 0.0, 0.8333, 0.3233], ["H", 1.0, 0.3333, 0.3233], ["Ga", 0.002, 0.5076, 0.9959], ["Ga", 0.1654, 0.8526, 0.0009], ["Ga", 0.0211, 0.9993, 0.9993], ["Ga", 0.1704, 0.3298, 0.0002], ["Ga", 0.3338, 0.664, 0.999], ["Ga", 0.3122, 0.1433, 0.0], ["Ga", 0.4959, 0.4926, 0.0006], ["Ga", 0.6696, 0.834, 0.007], ["Ga", 0.495, 0.9943, 0.9958], ["Ga", 0.6572, 0.3225, 0.9986], ["Ga", 0.8316, 0.6738, 0.9998], ["Ga", 0.8412, 0.1699, 0.9974], ["N", 0.1681, 0.6756, 0.0104], ["N", 0.3408, 0.9987, 0.0149], ["N", 0.1653, 0.1676, 0.0157], ["N", 0.3333, 0.4999, 0.0132], ["N", 0.5009, 0.8323, 0.0125], ["N", 0.4895, 0.3204, 0.0118], ["N", 0.6621, 0.6626, 0.0139], ["N", 0.8434, 0.0009, 0.0105], ["N", 0.6687, 0.1609, 0.011], ["N", 0.8281, 0.4987, 0.01], ["N", 0.9935, 0.8277, 0.0156], ["N", 0.0039, 0.3401, 0.011], ["Ga", 0.1662, 0.6681, 0.051], ["Ga", 0.335, 0.0003, 0.053], ["Ga", 0.1671, 0.1672, 0.0536], ["Ga", 0.3331, 0.4999, 0.0523], ["Ga", 0.4977, 0.8338, 0.0524], ["Ga", 0.4979, 0.3302, 0.0517], ["Ga", 0.6663, 0.6645, 0.0533], ["Ga", 0.8378, 0.003, 0.0521], ["Ga", 0.6662, 0.1651, 0.0509], ["Ga", 0.833, 0.4996, 0.0508], ["Ga", 0.9994, 0.8327, 0.0536], ["Ga", 0.001, 0.3352, 0.0511], ["N", 0.0, 0.5, 0.0654], ["N", 0.1667, 0.8333, 0.0654], ["N", 0.0, 0.0, 0.0654], ["N", 0.1667, 0.3333, 0.0654], ["N", 0.3333, 0.6667, 0.0654], ["N", 0.3333, 0.1667, 0.0654], ["N", 0.5, 0.5, 0.0654], ["N", 0.6667, 0.8333, 0.0654], ["N", 0.5, 0.0, 0.0654], ["N", 0.6667, 0.3333, 0.0654], ["N", 0.8333, 0.6667, 0.0654], ["N", 0.8333, 0.1667, 0.0654], ["Ga", 0.0, 0.5, 0.1049], ["Ga", 0.1667, 0.8333, 0.1049], ["Ga", 0.0, 0.0, 0.1049], ["Ga", 0.1667, 0.3333, 0.1049], ["Ga", 0.3333, 0.6667, 0.1049], ["Ga", 0.3333, 0.1667, 0.1049], ["Ga", 0.5, 0.5, 0.1049], ["Ga", 0.6667, 0.8333, 0.1049], ["Ga", 0.5, 0.0, 0.1049], ["Ga", 0.6667, 0.3333, 0.1049], ["Ga", 0.8333, 0.6667, 0.1049], ["Ga", 0.8333, 0.1667, 0.1049], ["N", 0.1667, 0.6667, 0.1178], ["N", 0.3333, 1.0, 0.1178], ["N", 0.1667, 0.1667, 0.1178], ["N", 0.3333, 0.5, 0.1178], ["N", 0.5, 0.8333, 0.1178], ["N", 0.5, 0.3333, 0.1178], ["N", 0.6667, 0.6667, 0.1178], ["N", 0.8333, 1.0, 0.1178], ["N", 0.6667, 0.1667, 0.1178], ["N", 0.8333, 0.5, 0.1178], ["N", 0.0, 0.8333, 0.1178], ["N", 1.0, 0.3333, 0.1178], ["Ga", 0.1667, 0.6667, 0.1574], ["Ga", 0.3333, 1.0, 0.1574], ["Ga", 0.1667, 0.1667, 0.1574], ["Ga", 0.3333, 0.5, 0.1574], ["Ga", 0.5, 0.8333, 0.1574], ["Ga", 0.5, 0.3333, 0.1574], ["Ga", 0.6667, 0.6667, 0.1574], ["Ga", 0.8333, 1.0, 0.1574], ["Ga", 0.6667, 0.1667, 0.1574], ["Ga", 0.8333, 0.5, 0.1574], ["Ga", 0.0, 0.8333, 0.1574], ["Ga", 1.0, 0.3333, 0.1574], ["N", 0.0, 0.5, 0.1703], ["N", 0.1667, 0.8333, 0.1703], ["N", 0.0, 0.0, 0.1703], ["N", 0.1667, 0.3333, 0.1703], ["N", 0.3333, 0.6667, 0.1703], ["N", 0.3333, 0.1667, 0.1703], ["N", 0.5, 0.5, 0.1703], ["N", 0.6667, 0.8333, 0.1703], ["N", 0.5, 0.0, 0.1703], ["N", 0.6667, 0.3333, 0.1703], ["N", 0.8333, 0.6667, 0.1703], ["N", 0.8333, 0.1667, 0.1703], ["Ga", 0.0, 0.5, 0.2098], ["Ga", 0.1667, 0.8333, 0.2098], ["Ga", 0.0, 0.0, 0.2098], ["Ga", 0.1667, 0.3333, 0.2098], ["Ga", 0.3333, 0.6667, 0.2098], ["Ga", 0.3333, 0.1667, 0.2098], ["Ga", 0.5, 0.5, 0.2098], ["Ga", 0.6667, 0.8333, 0.2098], ["Ga", 0.5, 0.0, 0.2098], ["Ga", 0.6667, 0.3333, 0.2098], ["Ga", 0.8333, 0.6667, 0.2098], ["Ga", 0.8333, 0.1667, 0.2098], ["N", 0.1667, 0.6667, 0.2228], ["N", 0.3333, 1.0, 0.2228], ["N", 0.1667, 0.1667, 0.2228], ["N", 0.3333, 0.5, 0.2228], ["N", 0.5, 0.8333, 0.2228], ["N", 0.5, 0.3333, 0.2228], ["N", 0.6667, 0.6667, 0.2228], ["N", 0.8333, 1.0, 0.2228], ["N", 0.6667, 0.1667, 0.2228], ["N", 0.8333, 0.5, 0.2228], ["N", 0.0, 0.8333, 0.2228], ["N", 1.0, 0.3333, 0.2228], ["H", 0.3333, 1.0, 0.2434], ["H", 0.1667, 0.1667, 0.2434], ["H", 0.3333, 0.5, 0.2434], ["H", 0.5, 0.8333, 0.2434], ["H", 0.6667, 0.6667, 0.2434], ["H", 0.6667, 0.1667, 0.2434], ["H", 0.8333, 0.5, 0.2434], ["H", 0.0, 0.8333, 0.2434], ["H", 1.0, 0.3333, 0.2434], ["O", 0.203, 0.4146, 0.6484], ["Nd", 0.3469, 0.0028, 0.7551], ["Nd", 0.4895, 0.8495, 0.8785], ["O", 0.8074, 0.3704, 0.9091], ["Nd", 0.0555, 0.3792, 0.6861], ["Nd", 0.2934, 0.4235, 0.874], ["N", 0.4649, 0.9715, 0.9581], ["Nd", 0.84, 0.0122, 0.6957], ["O", 0.1871, 0.2968, 0.9646], ["O", 0.6125, 0.6729, 0.7596], ["O", 0.2916, 0.6276, 0.7996], ["Nd", 0.587, 0.3896, 0.6245], ["O", 0.6554, 0.906, 0.8044], ["O", 0.8546, 0.19, 0.8293], ["O", 0.0265, 0.139, 0.9099], ["O", 0.8884, 0.7497, 0.6575], ["O", 0.8585, 0.1726, 0.9601], ["O", 0.3298, 0.3484, 0.7263], ["O", 0.1866, 0.8256, 0.6045], ["N", 0.7525, 0.6069, 0.605], ["Nd", 0.2178, 0.6258, 0.7585], ["O", 0.8331, 0.7228, 0.9638], ["O", 0.7676, 0.5228, 0.8659], ["Nd", 0.6141, 0.0876, 0.8183], ["O", 0.0403, 0.2041, 0.7105], ["N", 0.4945, 0.6756, 0.5944], ["O", 0.9615, 0.9635, 0.6066], ["Nd", 0.7735, 0.5143, 0.9402], ["O", 0.6452, 0.0895, 0.8888], ["Nd", 0.2504, 0.7886, 0.9434], ["O", 0.5472, 0.4253, 0.6665], ["O", 0.894, 0.9741, 0.8611], ["Nd", 0.3421, 0.2192, 0.8183], ["N", 0.1823, 0.2788, 0.8373], ["O", 0.1874, 0.9829, 0.8337], ["O", 0.5072, 0.4489, 0.804], ["O", 0.8644, 0.1647, 0.6044], ["N", 0.5633, 0.1761, 0.5995], ["Nd", 0.9924, 0.5719, 0.8799], ["Nd", 0.7544, 0.5046, 0.8179], ["Nd", 0.3244, 0.0311, 0.6277], ["O", 0.2906, 0.7447, 0.902], ["N", 0.6871, 0.0555, 0.7161], ["Nd", 0.0694, 0.3587, 0.9349], ["O", 0.0702, 0.5198, 0.6039], ["O", 0.4261, 0.8953, 0.8395], ["O", 0.6414, 0.3061, 0.9611], ["O", 0.1691, 0.7911, 0.7732], ["O", 0.3386, 0.6569, 0.9619], ["O", 0.5945, 0.3365, 0.72], ["Nd", 0.3841, 0.2464, 0.6933], ["O", 0.571, 0.2663, 0.8361], ["O", 0.1876, 0.0752, 0.659], ["Nd", 0.3608, 0.2906, 0.9369], ["O", 0.7905, 0.4121, 0.646], ["Nd", 0.7448, 0.2824, 0.7424], ["Nd", 0.1215, 0.029, 0.8742], ["N", 0.573, 0.0952, 0.7726], ["Nd", 0.7588, 0.7283, 0.8724], ["Nd", 0.7671, 0.5106, 0.6893], ["O", 0.9044, 0.7259, 0.7143], ["Nd", 0.923, 0.9152, 0.9326], ["Nd", 0.7594, 0.8034, 0.6292], ["Nd", 0.6674, 0.137, 0.9369], ["Nd", 0.2033, 0.7858, 0.8198], ["O", 0.3091, 0.214, 0.606], ["O", 0.4967, 0.6482, 0.862], ["Nd", 0.0975, 0.8526, 0.6857], ["O", 0.0137, 0.5296, 0.9583], ["N", 0.0202, 0.5699, 0.8341], ["Nd", 0.4806, 0.9333, 0.6922], ["O", 0.5166, 0.491, 0.9641], ["O", 0.6644, 0.9156, 0.6595], ["Nd", 0.111, 0.2036, 0.7529], ["O", 0.4976, 0.0893, 0.6585], ["O", 0.3458, 0.2284, 0.8899], ["N", 0.1633, 0.9947, 0.9727], ["O", 0.3157, 0.0105, 0.709], ["Nd", 0.8881, 0.171, 0.8755], ["O", 0.072, 0.4038, 0.8856], ["Nd", 0.8507, 0.7408, 0.7581], ["Nd", 0.0903, 0.1839, 0.6307], ["Nd", 0.8813, 0.9692, 0.8133], ["Nd", 0.0686, 0.3943, 0.816], ["Nd", 0.6328, 0.913, 0.7572], ["O", 0.5857, 0.4735, 0.9131], ["Nd", 0.5055, 0.6396, 0.9348], ["O", 0.0696, 0.3783, 0.7687], ["O", 0.896, 0.4196, 0.7071], ["O", 0.3038, 0.18, 0.7727], ["Nd", 0.9674, 0.6355, 0.6272], ["Nd", 0.6005, 0.3102, 0.8815], ["O", 0.9249, 0.1837, 0.6611], ["Nd", 0.5304, 0.6644, 0.813], ["O", 0.4018, 0.8121, 0.7362], ["O", 0.6944, 0.8238, 0.9126], ["N", 0.9005, 0.976, 0.7623], ["N", 0.7729, 0.7246, 0.8213], ["Nd", 0.5149, 0.4274, 0.7573], ["N", 0.1716, 0.7167, 0.661], ["O", 0.755, 0.4843, 0.7689], ["Nd", 0.7254, 0.1635, 0.6389], ["N", 0.9804, 0.8047, 0.8997], ["O", 0.3069, 0.4476, 0.9199], ["Nd", 0.268, 0.6206, 0.6302]]}, "definitions": "The barrier for holes is the channel's valence edge less the insulator's, and that for electrons is the insulator's conduction edge less the channel's. By our own rule, the glass's valence edge passes over one filled level for every 20 anions, which in oxides usually puts it 0.2 to 0.7 eV under the highest, and with nitrogen can put it further. Its conduction edge passes over up to as many empty levels that are spread over fewer than ten atoms.", "notes_on_the_results": {"caveats": ["Half or more of this design's stacks partly crystallised, so its mean barriers aren't those of a wholly amorphous insulator."]}, "run_times": ["r²SCAN and HSE06 on the channel's crystal in our DFT code (4 atoms): 11 s on 16 vCPUs (Intel Xeon).", "melt, quench and vibrations of the glass with PET-MAD, 6 runs (97 atoms): 1,545 to 2,560 s each on 4 vCPUs (AMD EPYC).", "r²SCAN relaxation of the glass in our DFT code, 6 runs (97 atoms): 160 to 1,041 s each on 16 vCPUs (AMD EPYC, Intel Xeon).", "levels of the glass in our DFT code, once with HSE06 and twice with dielectric-dependent PBE0, 6 runs (97 atoms): 299 to 508 s each on 16 vCPUs (AMD EPYC).", "melt and quench of the insulator on the channel with PET-MAD, 10 runs (273 atoms): 1,044 to 17,045 s each on 16 vCPUs (AMD EPYC, Intel Xeon).", "r²SCAN relaxation of the stack in our DFT code, 10 runs (363 atoms): 685 to 1,256 s each on 16 vCPUs (AMD EPYC, Intel Xeon)."]}